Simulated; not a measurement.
{"formula": "Ba2SrNpO6", "space_group": "P2_1/c", "property": "electric field gradients and quadrupole couplings", "method": {"name": "r²SCAN+U (U = 1 eV on Np)", "program": "dft", "known_error": "In our tests on 74 crystals, none a known magnet or with a U, 83 quadrupole couplings lay typically 10% from the measured ones, but small ones can be far off, and in four salts with nearly degenerate d orbitals Fe's Mössbauer splittings were mostly 1.6 to 3 times too large."}, "notes": ["The gradients are for atoms at rest. Vzz is the tensor's principal value of largest size. A coupling is the size of eQVzz/h, for the isotope's tabulated quadrupole moment Q (Stone, IAEA, INDC(NDS)-0833, 2021). A site's number counts its element's sites in the structure's order.", "Spin–orbit coupling is left out, which can move the gradients at and beside Np. In our tests it moved some heavy elements' by next to nothing, and Bi's in Bi₂Se₃ by over half.", "The gradients are those of the magnetic state, whose order, uneven filling of the orbitals or slight distortion can give a site a gradient or an asymmetry that the structure's symmetry forbids. Where it makes a site's atoms differ, the largest is given. An NQR line leaves out the hyperfine field of that order, which would split it.", "The remaining notes are on the crystal's structure and ground state.", "The ground state's moments on neptunium are the spins alone, without the orbital moments that spin–orbit coupling brings. The real moments on neptunium, and their order, may be quite different, or they may vanish.", "With spin–orbit coupling a gap in r²SCAN+U is usually too narrow, so it needn't be nearer the real one than the gap without.", "r²SCAN+U can choose the wrong magnetic order, or give one to a crystal that really has none."], "caution": "Some of these results are doubtful; see the notes after them.", "values": {"sites": {"Ba": {"Vzz_1e21_V_per_m2": -7.92, "asymmetry": 0.02, "isotope": "137Ba", "quadrupole_coupling_size_MHz": 45.2, "highest_NQR_line_MHz": 22.6}, "Sr": {"Vzz_1e21_V_per_m2": 1.58, "asymmetry": 0.29, "isotope": "87Sr", "quadrupole_coupling_size_MHz": 11.7, "highest_NQR_line_MHz": 1.93}, "Np": {"Vzz_1e21_V_per_m2": null}, "O1": {"Vzz_1e21_V_per_m2": 1.78, "asymmetry": 0.56, "Vzz_axis": "towards a neighbouring Np", "isotope": "17O", "quadrupole_coupling_size_MHz": 1.1, "highest_NQR_line_MHz": 0.314}, "O2": {"Vzz_1e21_V_per_m2": 1.57, "asymmetry": 0.81, "Vzz_axis": "towards a neighbouring Np", "isotope": "17O", "quadrupole_coupling_size_MHz": 0.973, "highest_NQR_line_MHz": 0.266}, "O3": {"Vzz_1e21_V_per_m2": 1.67, "asymmetry": 0.86, "Vzz_axis": "towards a neighbouring Np", "isotope": "17O", "quadrupole_coupling_size_MHz": 1.04, "highest_NQR_line_MHz": 0.281}}}, "structure": {"cell": {"a": 6.236, "b": 6.271, "c": 10.767, "beta": 125.05}, "sites": [["Ba", "4e", 0.2575, 0.0322, 0.7495], ["Sr", "2a", 0, 0, 0], ["Np", "2d", 0.5, 0, 0.5], ["O", "4e", 0.1883, 0.0277, 0.2737], ["O", "4e", 0.2794, 0.6927, 0.0419], ["O", "4e", 0.3606, 0.2356, 0.0503]], "relaxed_in": "r²SCAN+U (U = 1 eV on Np)", "starting_structure": "a calculated one from the Alexandria database"}, "ground_state": {"method": "r²SCAN+U", "program": "dft", "energy_above_hull_meV_per_atom": 0, "magnetic_order": "antiferromagnetic", "kind_of_order_is_decided_in_this_method": false}, "notes_on_the_results": {"notes": ["In 10²¹ V/m², Vzz comes out as +7.85 (asymmetry 0.73) at Np. That isn't given as a value, since the f shell may be partly filled, and this calculation can't be relied on for which of its orbitals are filled.", "By Löwdin's projections, O1's p orbital along the axis of Vzz holds 1.54 electrons, and the two across it 1.64 each on average; O2's p orbital along the axis of Vzz holds 1.55 electrons, and the two across it 1.64 each on average; O3's p orbital along the axis of Vzz holds 1.55 electrons, and the two across it 1.64 each on average. These counts move charge from anions to cations, so they compare only between sites with like neighbours, and to about 0.03 electron. In our tests an imbalance of under 0.2 electron followed the gradient poorly.", "Where the asymmetry is near 1, Vzz's sign and axis say little.", "The remaining notes are on the crystal's structure and ground state.", "The magnetic order is undecided, since the lowest states are too close to rank with confidence.", "The electrons with a U may settle in several states, and this is the lowest that a search found in this cell.", "The ground state's band edges weren't searched for again with spin–orbit coupling, so its gap with that may be too wide."]}, "run_times": {"this_property": ["r²SCAN+U single point with electric field gradients (40 atoms, 54 k-points, spin-polarised): 34 s on 16 vCPUs (AMD EPYC).", "r²SCAN+U single point (40 atoms, 54 k-points, spin-polarised): 35 s on 16 vCPUs (AMD EPYC).", "Together these used 18 vCPU-minutes."]}}